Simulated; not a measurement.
{"formula": "InGaSe3", "space_group": "Cmc2_1", "property": "refractive index and optical absorption", "method": {"name": "r²SCAN+rVV10 by independent particles, moved to HSE06's gap, without excitons, local fields, phonons or spin–orbit coupling", "program": "dft", "known_error": "In our tests on 54 crystals with direct gaps over 1.2 eV, it missed the refractive index measured below the gap by 3% on average, while Abbe numbers were about a quarter too high, and absorption near the edge was often only half the measured."}, "notes": ["Local fields would lower the index and the absorption most for light polarised perpendicular to its layers. In our tests on four layered semiconductors, that index less the one within the layers was 0.2 to 0.6 too high, so a large birefringence may be half the real one, and a small one many times too small or of the wrong sign.", "The onsets share the error of HSE06's gap. In our tests on 150 semiconductors to which it gave 1 to 4 eV, HSE06 missed the measured gap by 0.3 eV on average, and was up to about 1 eV too narrow in ionic ones.", "The remaining notes are on the crystal's structure and ground state.", "The gap in r²SCAN+rVV10 is typically 20 to 30% too narrow, by our tests."], "caution": "Some of these results are doubtful; see the notes after them.", "structure": {"cell": {"a": 3.928, "b": 20.227, "c": 6.449}, "sites": [["In", "4a", 0, 0.1654, 0], ["Ga", "4a", 0, 0.383, 0.0587], ["Se", "4a", 0, 0.0632, 0.7089], ["Se", "4a", 0, 0.2778, 0.2459], ["Se", "4a", 0, 0.3993, 0.6953]], "relaxed_in": "r²SCAN+rVV10", "starting_structure": "a calculated one from the Alexandria database"}, "values": {"refractive_index_at_long_wavelengths": 2.75, "electronic_permittivity": 7.59, "refractive_index_at_589_nm": 3.15, "refractive_index_at_589_nm_by_polarisation": {"along a": 3.18, "along b": 3.1, "along c": 3.18}, "birefringence_at_long_wavelengths": 0.103, "birefringence_at_589_nm": 0.086, "abbe_number": null, "onset_of_direct_absorption_at_1_per_μm_eV": 2.02, "onset_above_band_gap_eV": 0.25, "onset_of_direct_absorption_at_10_per_μm_eV": 2.92, "direct_absorption_at_589_nm_per_μm": 1.7, "efficiency_of_an_ideal_solar_cell_0.5_μm_thick_by_direct_absorption_percent": 19.2}, "ground_state": {"method": "r²SCAN+rVV10", "program": "dft", "energy_above_hull_meV_per_atom": 0, "magnetic_order": "none"}, "notes_on_the_results": {"notes": ["Every transition is moved up by 0.39 eV, which makes the least direct gap 1.93 eV, as in HSE06. The band gap in HSE06 is 1.77 eV, and without phonons nothing is absorbed between the two.", "The transition across r²SCAN+rVV10's least direct gap, at Γ, is weak: its Kane energy 2|p|²/m is 0.36 eV, as a mean over polarisations (1.1 along a, 0.00 along b and 0.00 along c). The first transition at that point whose mean Kane energy is 1 eV or more lies 0.05 eV higher.", "Some polarisation reaches 1 per μm at 1.97 eV, and at 2.13 eV all of them do, a spread of 0.15 eV. By axis, it is first reached at 2.07 eV along a, 1.97 eV along b and 2.13 eV along c.", "Up to 9 eV, the mean ε₂, smoothed, has peaks of 9.6 at 4.3 eV and 11 at 6.1 eV.", "Light of 589 nm lies above the direct gap, so the index there is the real part of a complex one, which we haven't tested and which can change fast with the wavelength. The mean index rises by 0.1692 from 656 to 486 nm, for an Abbe number of 12.7, which doesn't count, since the crystal absorbs at or near those wavelengths.", "Sunlight (AM1.5G) offers 20.4 mA/cm² above the band gap of 1.77 eV, of which a film 500 nm thick on a mirror, with no reflection at its front, absorbs 14.2. With only the radiative loss of a perfect absorber with that gap, a film's efficiency would be 19.2%.", "Spin–orbit coupling, which is left out, narrows the band gap by 0.05 eV, and may move the onsets by as much."]}, "run_times": {"this_property": ["HSE06 single point with band energies (10 atoms, 100 k-points, bands at 4 k-points): 7.6 min on 16 vCPUs (Intel Xeon).", "r²SCAN+rVV10 single point with independent-particle optics, 2 runs (10 atoms, 60 k-points): 43 s (1 k-point for the optics, 19 empty bands) and 8.0 min (47 empty bands) on 4 vCPUs (AMD EPYC).", "Together these used 2.6 vCPU-hours."]}}